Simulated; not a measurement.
{"formula": "Sc5Sn2", "space_group": "C2/c", "property": "plasma frequency and Fermi velocity", "method": {"name": "r²SCAN", "program": "The DFT code and BoltzTraP2 26.3.1", "known_error": "In our tests on 28 metals, its plasma frequencies missed the measured ones by 13% in the median and were mostly too high, most of all in the magnets Fe and FeSn, at 1.7 and 2.6 times the measured."}, "notes": ["BoltzTraP2 interpolated the bands from 1334 irreducible k-points. The sums over the Fermi surface are at 300 K, without spin–orbit coupling. The plasma frequency is Drude's, unscreened. All electrons are taken to have one mean free path λ, which isn't calculated. Correlations that make electrons heavier are left out.", "These are the figures of the magnetic order that is given, and can change much with that order."], "caution": "The crystal's structure or ground state is in some doubt; see the notes after the results.", "values": {"plasma_frequency_eV": 1.66, "rms_fermi_velocity_1e5_m_per_s": 1.72, "resistivity_times_mean_free_path_1e-16_ohm_m2": 33.7, "lowest_plasma_frequency_eV": 1.51, "highest_plasma_frequency_eV": 1.83, "resistivity_times_mean_free_path_along_best_axis_1e-16_ohm_m2": 29.7, "resistivity_times_mean_free_path_along_worst_axis_1e-16_ohm_m2": 39.1, "spin_polarisation_of_current_percent": 0}, "structure": {"cell": {"a": 14.782, "b": 5.438, "c": 8.172, "beta": 96.24}, "sites": [["Sc", "4e", 0, 0.2359, 0.25], ["Sc", "8f", 0.1296, 0.1888, 0.9563], ["Sc", "8f", 0.2164, 0.351, 0.3147], ["Sn", "8f", 0.088, 0.3062, 0.5979]], "relaxed_in": "r²SCAN", "starting_structure": "a calculated one from the Alexandria database"}, "ground_state": {"method": "r²SCAN", "program": "dft", "energy_above_hull_meV_per_atom": 121, "magnetic_order": "ferromagnetic", "kind_of_order_is_decided_in_this_method": false}, "notes_on_the_results": {"notes": ["The plasma frequency is 1.83 eV at 2° from [101], 1.61 along b and 1.51 at 22° from c, with a root mean square of 1.66.", "The resistivity times λ is 29.7 × 10⁻¹⁶ Ω m² at 3° from [101], 33.6 along b and 39.1 at 21° from c, with a harmonic mean of 33.7.", "The mean plasma frequency is 1.17 eV for the majority spin and 1.17 eV for the minority spin, which add in squares. In these sums the two spins have 0.29 and 0.54 states per eV and atom, with root-mean-square velocities of 2.06 and 1.51 × 10⁵ m/s. With one relaxation time, the current's spin polarisation is 0%.", "The remaining notes are on the crystal's structure and ground state.", "The magnetic order is undecided, since the lowest states are too close to rank with confidence. DFT often gives a metal weak moments that the real one lacks, so this one's may not be real."]}, "run_times": {"this_property": ["r²SCAN single point with band energies, 8 runs (14 atoms, 288 k-points, spin-polarised): from 61 s (bands at 516 k-points) to 5.0 min (bands at 667 k-points) on 16 vCPUs, summing to 17 min.", "BoltzTraP2, band interpolation and Boltzmann transport, 4 runs (14 atoms, 19 bands): from 4 s (72 irreducible k-points) to 11 s (1,334 irreducible k-points) on 4 vCPUs (Intel Xeon), summing to 24 s.", "Together these used 4.5 vCPU-hours."]}}